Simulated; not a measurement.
{"formula": "Mn2Co2IrPtGa2", "space_group": "P-4m2", "property": "optical response and colour of a metal", "method": {"name": "r²SCAN", "program": "dft", "known_error": "In our tests on 21 metals, its reflectance near 633 nm missed the measured one by 4 percentage points in the median, but by 19 to 28 in copper, TiN and AuAl₂, and in an earlier test by 38 in VN."}, "notes": ["The spectrum is that of independent particles, without local fields or spin–orbit coupling. The free electrons' damping isn't calculated, but taken as 0.1 eV. The transitions between bands are smeared by 0.1 eV, and their lifetimes, which would smooth peaks and dips, are left out.", "A reflectance is a flat surface's at normal incidence, and the colour is that of its mirror reflection in daylight. They and ε are means over polarisations. The film is free-standing and has that mean ε, and the sunlight is AM1.5G. The sphere is far smaller than the wavelength, and a value for a range is a mean over photon energy. The dip is the lowest clear local minimum from 390 to 750 nm, and its place is only rough.", "These are the figures of the magnetic order that is given, and can change much with that order. The plasma energy and colour can be far off if the moments are false.", "The lowest plasmon is taken as the first energy at which ε₁ rises through zero with an ε₂ under 2, or under 5 if that zero is sharp. The strongest peak of energy loss can lie far higher. Over 8 eV ε₁ often grazes zero, so the plasmon can be many eV wide, and another zero could have counted. Its energy hasn't been tested against measurement.", "The remaining notes are on the crystal's structure and ground state.", "r²SCAN can give a metal moments that are too large, or that the real one lacks, and can choose the wrong order."], "structure": {"cell": {"a": 4.207, "c": 5.925}, "sites": [["Mn", "2g", 0, 0.5, 0.2464], ["Co", "1a", 0, 0, 0], ["Co", "1c", 0.5, 0.5, 0.5], ["Ir", "1b", 0.5, 0.5, 0], ["Pt", "1d", 0, 0, 0.5], ["Ga", "2g", 0, 0.5, 0.7534]], "relaxed_in": "r²SCAN", "starting_structure": "a calculated one from the Open Quantum Materials Database"}, "values": {"unscreened_plasma_energy_of_free_electrons_eV": 4.31, "least_unscreened_plasma_energy_over_polarisations_eV": 4.14, "polarisation_of_plasmon_and_onset": "none, as they are those of the mean ε", "lowest_plasmon_eV": 15.23, "interband_onset_eV": null, "reflectance_percent": {"450 nm": 48, "550 nm": 47, "633 nm": 43, "650 nm": 42}, "permittivity_at_633_nm": {"ε1": 11, "ε2": 14}, "dip_in_reflectance": {"wavelength_nm": 720, "reflectance_percent": 41}, "interband_ε2": {"0.5 eV": 38, "0.75 eV": 22, "1 eV": 15, "1.25 eV": 13, "1.5 eV": 14, "2 eV": 14, "3 eV": 18, "5 eV": 8.2}, "colour_CIELAB": {"L*": 74, "a*": -4, "b*": -2, "C*": 4}, "sunlight_absorbed_by_an_opaque_piece_percent": 50, "daylight_through_a_10_nm_film_percent": 24, "width_of_hyperbolic_range_eV": 0.0, "absorption_of_a_small_sphere_in_water_um2_per_um3": {"400 to 700 nm": 10, "700 to 1350 nm": 7.6}, "mean_interband_ε2_from_800_to_2500_nm": 18}, "ground_state": {"method": "r²SCAN", "program": "dft", "energy_above_hull_meV_per_atom": 0, "magnetic_order": "ferromagnetic"}, "notes_on_the_results": {"notes": ["The free electrons' plasma energy is 4.31 eV (4.4 across c and 4.1 along c). The mean ε₁ first rises through zero at 1.16 eV, but with an ε₂ of 15 that is too damped to count as a plasmon. The lowest zero that is sharp, or has little loss, is the plasmon at 15.23 eV.", "Up to 8 eV, the mean ε₂ of the transitions between bands has a local peak of 21 at 2.4 eV. It is already over 1 at 0.3 eV, the lowest energy that is looked at, so no onset is given. A clear window, in which it stays under 1 just above the plasmon, is looked for only where the plasmon lies under 5 eV.", "The absorption of a small sphere of it in water has no strong, clear peak between 0.5 and 5 eV, but rises to 58 μm² per μm³ by 5 eV. The sphere's plasmon needs ε₁ near −3.5 and a small ε₂.", "From 5.71 eV to 5.87 eV, ε₁ is negative for one polarisation and positive for another, and that is the widest of several such stretches. But to count as hyperbolic it has to be larger in size than ε₂ in both, and no such range is 0.05 eV wide. Within that stretch it comes nearest at 5.78 eV, where ε is 0.31 + 8.4i across c and −0.30 + 8.5i along c."]}, "run_times": {"this_property": ["r²SCAN single point with independent-particle optics (8 atoms, 810 k-points, 405-point k-mesh for the optics, 135 bands, k·p interpolation between the k-points, spin-polarised): 3.0 min on 4 vCPUs (AMD EPYC)."]}}